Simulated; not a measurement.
{"formula": "Tl2TeO2F4", "space_group": "C2/m", "property": "electric field gradients and quadrupole couplings", "method": {"name": "r²SCAN+rVV10", "program": "dft", "known_error": "In our tests on 74 crystals, 83 quadrupole couplings of various elements lay typically 10% from the measured ones, and within 25% four times in five, though small ones can be far off."}, "notes": ["The gradients are for atoms at rest. Vzz is the tensor's principal value of largest size. A coupling is the size of eQVzz/h, for the isotope's tabulated quadrupole moment Q (Stone, IAEA, INDC(NDS)-0833, 2021).", "Spin–orbit coupling is left out, which can move the gradients at and beside Tl and Te. In our tests it moved some heavy elements' by next to nothing, and Bi's in Bi₂Se₃ by over half.", "We haven't compared a gradient at Tl with measurement, so the known error doesn't cover it.", "The remaining notes are on the crystal's structure and ground state.", "The gap in r²SCAN+rVV10 is typically 20 to 30% too narrow, by our tests."], "caution": "Some of these results are doubtful; see the notes after them.", "values": {"sites": {"Tl": {"Vzz_1e21_V_per_m2": -5.14, "asymmetry": 0.9}, "Te": {"Vzz_1e21_V_per_m2": -47.2, "asymmetry": 0.02}, "O": {"Vzz_1e21_V_per_m2": 16.9, "asymmetry": 0.03, "Vzz_axis": "towards a neighbouring Te", "isotope": "17O", "quadrupole_coupling_size_MHz": 10.5, "highest_NQR_line_MHz": 3.14}, "F": {"Vzz_1e21_V_per_m2": 14.6, "asymmetry": 0.21}}}, "structure": {"cell": {"a": 10.564, "b": 5.757, "c": 4.824, "beta": 92.48}, "sites": [["Tl", "4i", 0.3134, 0, 0.6977], ["Te", "2a", 0, 0, 0], ["O", "4i", 0.1532, 0, 0.1863], ["F", "8j", 0.062, 0.2427, 0.7625]], "relaxed_in": "r²SCAN+rVV10", "starting_structure": "a calculated one, made by putting other elements into a structure from the Materials Project or the Crystallography Open Database and relaxing it with the learned potential PET-OMat"}, "ground_state": {"method": "r²SCAN+rVV10", "program": "dft", "energy_above_hull_meV_per_atom": 29, "magnetic_order": "none"}, "notes_on_the_results": {"notes": ["By Löwdin's projections, O's p orbital along the axis of Vzz holds 1.37 electrons, and the two across it 1.80 each on average. These counts move charge from anions to cations, so they compare only between sites with like neighbours, and to about 0.03 electron. In our tests such counts followed large changes of a gradient, but not always those of about 10%.", "Where the asymmetry is near 1, Vzz's sign and axis say little.", "The remaining notes are on the crystal's structure and ground state.", "The crystal's strongest bonds, judged by their lengths, formed layers before its relaxation, and now form a three-dimensional network."]}, "run_times": {"this_property": ["r²SCAN+rVV10 single point with electric field gradients (9 atoms, 256 k-points): 10 s on 4 vCPUs (AMD EPYC).", "r²SCAN+rVV10 single point (9 atoms, 256 k-points): 14 s on 4 vCPUs (AMD EPYC).", "Together these used 96 vCPU-seconds."]}}